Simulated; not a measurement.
{"series": "The Σ3 (33-2)/(-1 -1 14)[1-10] asymmetric tilt boundary in bcc crystals", "what_changes": "the crystal", "about": "These values are gathered from the members' own records, and the series may have further members that aren't given here. A pair of members is compared in the methods that have both. The methods disagree on it if two put it in opposite orders, each by more than any stated margin, and it's otherwise too close to tell if one is within that margin. Signs are counted likewise. A percentage is null where the mean size is within the margin. Agreement between methods doesn't show that they're right.", "quantities": [{"quantity": "the boundary's energy, in J/m²", "methods_and_checks": ["DFT at 0 K in the DFT code, on the lowest form that a search with potentials found, but for any that was set aside. r²SCAN relaxed it, and PBEsol and RPBE are single points, scaled to their own bulk volumes. The parted faces keep the boundary's repeat, with no larger reconstruction, and may keep part of the boundary. This sort missed its lab check, of clean boundaries in metals. The median of three of our higher-energy boundaries stood for a polycrystal. The energies were measured hot, and ours are at 0 K. Works of separation are unchecked."], "members": [{"member": "Mo", "r²SCAN": 1.291, "PBEsol": 1.237, "RPBE": 1.137}, {"member": "Ta", "r²SCAN": 0.793, "PBEsol": 0.821, "RPBE": 0.748}, {"member": "W", "r²SCAN": 1.68, "PBEsol": 1.574, "RPBE": 1.47}], "agreement": {"margin": 0.02, "all methods": {"on_each_member's_sign": {"agree": 3, "disagree": 0}, "on_each_pair's_order": {"agree": 3, "disagree": 0}}, "PBEsol against r²SCAN": {"on_each_member's_sign": {"agree": 3, "disagree": 0}, "on_each_pair's_order": {"agree": 3, "disagree": 0}, "mean_difference": -0.044, "mean_absolute_difference_as_percent_of_the_mean_size": 5.0, "mean_absolute_difference_in_changes_between_members_as_percent_of_their_mean_size": 15.1}, "RPBE against r²SCAN": {"on_each_member's_sign": {"agree": 3, "disagree": 0}, "on_each_pair's_order": {"agree": 3, "disagree": 0}, "mean_difference": -0.136, "mean_absolute_difference_as_percent_of_the_mean_size": 10.9, "mean_absolute_difference_in_changes_between_members_as_percent_of_their_mean_size": 18.6}}}, {"quantity": "the work of separation, in J/m²", "methods_and_checks": ["DFT at 0 K in the DFT code, on the lowest form that a search with potentials found, but for any that was set aside. r²SCAN relaxed it, and PBEsol and RPBE are single points, scaled to their own bulk volumes. The parted faces keep the boundary's repeat, with no larger reconstruction, and may keep part of the boundary. This sort missed its lab check, of clean boundaries in metals. The median of three of our higher-energy boundaries stood for a polycrystal. The energies were measured hot, and ours are at 0 K. Works of separation are unchecked."], "members": [{"member": "Mo", "r²SCAN": 5.41, "PBEsol": 5.72, "RPBE": 4.71}, {"member": "Ta", "r²SCAN": 4.9, "PBEsol": 5.02, "RPBE": 4.22}, {"member": "W", "r²SCAN": 6.46, "PBEsol": 6.65, "RPBE": 5.67}], "agreement": {"margin": 0.04, "all methods": {"on_each_member's_sign": {"agree": 3, "disagree": 0}, "on_each_pair's_order": {"agree": 3, "disagree": 0}}, "PBEsol against r²SCAN": {"on_each_member's_sign": {"agree": 3, "disagree": 0}, "on_each_pair's_order": {"agree": 3, "disagree": 0}, "mean_difference": 0.207, "mean_absolute_difference_as_percent_of_the_mean_size": 3.7, "mean_absolute_difference_in_changes_between_members_as_percent_of_their_mean_size": 12.2}, "RPBE against r²SCAN": {"on_each_member's_sign": {"agree": 3, "disagree": 0}, "on_each_pair's_order": {"agree": 3, "disagree": 0}, "mean_difference": -0.723, "mean_absolute_difference_as_percent_of_the_mean_size": 12.9, "mean_absolute_difference_in_changes_between_members_as_percent_of_their_mean_size": 7.1}}}, {"quantity": "the excess volume, in Å³/Å²", "methods_and_checks": ["DFT at 0 K in the DFT code, on the lowest form that a search with potentials found, but for any that was set aside. r²SCAN relaxed it, and PBEsol and RPBE are single points, scaled to their own bulk volumes. The parted faces keep the boundary's repeat, with no larger reconstruction, and may keep part of the boundary. This sort missed its lab check, of clean boundaries in metals. The median of three of our higher-energy boundaries stood for a polycrystal. The energies were measured hot, and ours are at 0 K. Works of separation are unchecked."], "members": [{"member": "Mo", "r²SCAN": 0.14}, {"member": "Ta", "r²SCAN": 0.08}, {"member": "W", "r²SCAN": 0.18}]}]}